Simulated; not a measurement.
{"formula": "Ag2Ga2SeS3", "space_group": "C2", "property": "point defect", "of": {"defect": "Si on Ga's site"}, "method": {"name": "r²SCAN supercell at one k-point, searched from several starting structures in PBEsol, corrected for its size, and set against HSE06's band edges", "program": "VASP 6.6.1, with our DFT code for the band edges and the permittivity, and pydefect 0.10.1 for the correction", "known_error": "Twenty donors' levels were 0.15 eV from measured ones on average, but the seven deeper than 0.1 eV were 0.4 off and the worst 1.4; formation energies were 0.5 eV off for Schottky and Frenkel pairs, nearly all in halides, and a like calculation of neutral oxygen vacancies was 0.8 eV off."}, "notes": ["Charges from +1 to −1 were calculated, in a supercell of 48 atoms whose images lie 10.6 Å apart. There, at one mean-value k-point, away from Γ, VASP relaxed ten defect structures with PBEsol, and then, with r²SCAN, the best at each charge that the defect held. A relaxation stops, often at its first step in the second functional, once it is predicted to gain under 4 meV more in the first or 8 meV in the second, and that gain is counted. One that runs out of steps may have up to 50 meV left. The size correction (after Kumagai and Oba) uses a static permittivity of 9.4 to 9.6 by axis.", "Only the nearest neighbours are listed, so longer bonds may be left out.", "The remaining notes are on the crystal's structure and ground state.", "r²SCAN puts Cu's and Ag's filled d levels too high, so such a compound's gap is typically 0.6 to 1.1 eV too narrow, and can close."], "values": {"host_band_gap_eV": 2.03, "stable_charges": [1, 0], "transition_levels": [{"charges": "+1/0", "above_valence_band_eV": 2.0, "below_conduction_band_eV": 0.03, "kind": "shallow donor"}], "formation_energy_with_fermi_level_at_valence_band_top_eV": {"+1": -0.58, "0": 1.42, "-1": 3.98}, "formation_energy_with_fermi_level_in_mid_gap_eV": 0.43, "growth_for_these_energies": {"favours_the_defect": "most", "chemical_potentials_from_elements_at_0_K_eV": {"Si": -0.99, "Ga": -1.25}, "in_equilibrium_with": ["elemental Ag", "solid AgGaSe₂ from the Materials Project", "solid SiS₂ from the Materials Project"]}}, "structure": {"cell": {"a": 11.988, "b": 5.763, "c": 5.877, "beta": 118.54}, "sites": [["Ag", "4c", 0.135, 0, 0.871], ["Ga", "4c", 0.126, 0.4825, 0.3803], ["Se", "2a", 0, 0.7101, 0], ["S", "2b", 0, 0.2732, 0.5], ["S", "4c", 0.249, 0.2322, 0.2919]], "relaxed_in": "r²SCAN", "starting_structure": "a calculated one from the Materials Project"}, "ground_state": {"method": "r²SCAN", "program": "our DFT code", "energy_above_hull_meV_per_atom": 3, "magnetic_order": "none"}, "notes_on_the_results": {"notes": ["Aligned by the mean electrostatic potential, HSE06's valence-band top lies 0.45 eV below r²SCAN's, and its conduction-band bottom 0.22 eV above r²SCAN's, whose gap is 1.36 eV with the supercell's settings. Unless it is said below, a deep level stays put while those edges move, so its depth changes by that edge's shift.", "The level (+1/0) is shallow: no deeper state of its electron was found by a search that began in PBEsol, and a hydrogen-like model with a calculated band mass of 0.17 free-electron masses binds it by roughly 0.026 eV. No negative state was found to be stable in the gap (though the crossing (+1/−1) lies only 0.25 eV inside the conduction band).", "At a charge of +1, it has 3 S at 2.15 Å and 1 Se at 2.30 Å, where Ga had 3 S at 2.29 Å and 1 Se at 2.40 Å.", "At a charge of −1 it or the atoms near it can rearrange, but the best such structure that was found misses being stable by 0.52 eV where it comes nearest: it has 2 S at 2.28 Å, 1 Se at 2.47 Å and 1 Ag at 2.70 Å, where Ga had 3 S at 2.29 Å and 1 Se at 2.40 Å (of which 1 S is now 3.73 Å away), and lies 1.6 Å off the site.", "These energies put the crystal 3 meV per atom above its competing phases of other formulas, which is within the functional's error, so it is taken as level with them, which narrows the chemical potentials' range or fixes them.", "With the Fermi level less than 0.58 eV above the valence-band top its energy is below zero, so it would form until it had pushed the Fermi level back."]}, "run_times": {"this_property": ["Our DFT code, r²SCAN single point (8 atoms, 60 k-points): 12 s on 4 vCPUs (AMD EPYC).", "Our DFT code, HSE06 single point with band energies (8 atoms, 100 k-points, bands at 3 k-points): 99 s on 16 vCPUs (AMD EPYC).", "Our DFT code, r²SCAN single point with band energies (8 atoms, 5×5×5 k-mesh, bands at 4 k-points): 16 s on 4 vCPUs (AMD EPYC).", "Our DFT code, r²SCAN DFPT Γ-point phonons, permittivity and Born charges with their ground state (8 atoms, 128 k-points, 726-point k-mesh for the density and further k-points of its own for the field's response): 2.3 min on 16 vCPUs (AMD EPYC).", "pydefect, finite-size charge corrections, 17 runs: 3 to 4 s each on 4 vCPUs (AMD EPYC), summing to 55 s.", "Its runs, timed or not, include those on the perfect crystal, and any on an element, but not those behind its hull of competing phases."]}}